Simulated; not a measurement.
{"formula": "Pt2Ge3", "space_group": "P6_3/mmc", "property": "optical response and colour of a metal", "method": {"name": "r²SCAN", "program": "dft", "known_error": "In our tests on 21 metals, its reflectance near 633 nm missed the measured one by 4 percentage points in the median, but by 19 to 28 in copper, TiN and AuAl₂, and in an earlier test by 38 in VN."}, "notes": ["The spectrum is that of independent particles, without local fields or spin–orbit coupling. The free electrons' damping isn't calculated, but taken as 0.1 eV. The transitions between bands are smeared by 0.1 eV, and their lifetimes, which would smooth peaks and dips, are left out.", "A reflectance is a flat surface's at normal incidence, and the colour is that of its mirror reflection in daylight. They and ε are means over polarisations. The film is free-standing and has that mean ε, and the sunlight is AM1.5G. The sphere is far smaller than the wavelength, and a value for a range is a mean over photon energy.", "The lowest plasmon is taken as the first energy at which ε₁ rises through zero with an ε₂ under 2, or under 5 if that zero is sharp. The strongest peak of energy loss can lie far higher. Over 8 eV ε₁ often grazes zero, so the plasmon can be many eV wide, and another zero could have counted. Its energy hasn't been tested against measurement."], "caution": "The crystal's structure or ground state is in some doubt; see the notes after the results.", "structure": {"cell": {"a": 4.058, "c": 12.465}, "sites": [["Pt", "4f", "1/3", "2/3", 0.1402], ["Ge", "2b", 0, 0, 0.25], ["Ge", "4f", "1/3", "2/3", 0.5678]], "relaxed_in": "r²SCAN", "starting_structure": "a calculated one from the Alexandria database"}, "values": {"unscreened_plasma_energy_of_free_electrons_eV": 5.52, "least_unscreened_plasma_energy_over_polarisations_eV": 4.55, "polarisation_of_plasmon_and_onset": "across c", "lowest_plasmon_eV": 18.73, "interband_onset_eV": null, "reflectance_percent": {"450 nm": 62, "550 nm": 59, "633 nm": 61, "650 nm": 61}, "permittivity_at_633_nm": {"ε1": -4.9, "ε2": 26}, "interband_ε2": {"0.5 eV": 50, "0.75 eV": 40, "1 eV": 36, "1.25 eV": 34, "1.5 eV": 30, "2 eV": 25, "3 eV": 15, "5 eV": 7.7}, "plasmonic_quality_−ε1/ε2_at_633_nm": 0.19, "colour_CIELAB": {"L*": 81, "a*": 2, "b*": -1, "C*": 2}, "sunlight_absorbed_by_an_opaque_piece_percent": 36, "daylight_through_a_10_nm_film_percent": 18, "width_of_hyperbolic_range_eV": 0.0, "absorption_of_a_small_sphere_in_water_um2_per_um3": {"400 to 700 nm": 13, "700 to 1350 nm": 4.4}, "mean_interband_ε2_from_800_to_2500_nm": 37}, "ground_state": {"method": "r²SCAN", "program": "dft", "energy_above_hull_meV_per_atom": 53, "magnetic_order": "none"}, "notes_on_the_results": {"notes": ["The free electrons' plasma energy is 5.52 eV (5.9 across c and 4.5 along c). The plasmon is given for light polarised across c, where the crystal conducts best. That polarisation's ε₁ first rises through zero at 5.10 eV, but with an ε₂ of 6.1 that is too damped to count as a plasmon. The lowest zero that is sharp, or has little loss, is the plasmon at 18.73 eV.", "Up to 8 eV, the mean ε₂ of the transitions between bands has a local peak of 8.8 at 5.6 eV. For light polarised across c, the ε₂ of the transitions between bands is already over 1 at 0.3 eV, the lowest energy that is looked at, so no onset is given. A clear window, in which it stays under 1 just above the plasmon, is looked for only where the plasmon lies under 5 eV.", "At 633 nm, depending on the polarisation, it reflects 64% across c and 55% along c, a contrast of 8 points by the unrounded values.", "Between 0.5 and 5 eV, a small sphere of it in water absorbs with its most prominent peak at 4.35 eV, where its cross-section for each volume is 67 μm² per μm³ and ε is −2.1 + 5.6i for the polarisation that absorbs most. The sphere's plasmon needs ε₁ near −3.5 and a small ε₂.", "From 2.18 eV to 3.15 eV, ε₁ is negative for one polarisation and positive for another, and that is the widest of several such stretches. But to count as hyperbolic it has to be larger in size than ε₂ in both, and no such range is 0.05 eV wide. Within that stretch it comes nearest at 2.56 eV, where ε is −12 + 21i across c and 6.6 + 15i along c.", "The remaining notes are on the crystal's structure and ground state.", "The crystal lies 53 meV per atom above another structure of this formula, one from the Materials Project in space group Pnma."]}, "run_times": {"this_property": ["r²SCAN single point with independent-particle optics (10 atoms, 484 k-points, 73 empty bands): 24 min on 4 vCPUs (AMD EPYC)."]}}